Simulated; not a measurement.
{"formula": "KDyP4O12", "space_group": "C2/c", "property": "infrared spectrum", "method": {"name": "r²SCAN, from the harmonic vibrations at Γ and the Born charges", "program": "our DFT code", "known_error": "In our tests of r²SCAN on 200 measured infrared and Raman lines of 41 crystals, half of the frequencies were within 1.6% and nine in ten within 7%, soft ones worst, but no intensity was compared with a measurement; none of those tests used our PAW files with 4f in the core."}, "notes": ["By symmetry, the optical modes are 26Ag + 28Bg, seen in Raman spectra alone; and 25Au + 26Bu, seen in infrared spectra alone.", "Only a few kinds of bond are examined in naming a mode's motion, so it may also stretch others.", "The lines are at their harmonic, transverse frequencies. Stability away from Γ wasn't calculated. Intensities are areas, averaged over directions and for a mole of the formula as it's written. A relative one has the largest as 100, and is null where symmetry forbids the line. Brackets give the direction of the field that is absorbed. Only the main shares of the kinetic energy are given.", "The remaining notes are on the crystal's structure and ground state.", "Dy is calculated as trivalent, with its 4f electrons held in the core, so their moment and levels are left out. Its PAW file is pslibrary's, regenerated with an added f projector that was set by agreement with VASP.", "The gap in r²SCAN is usually too narrow, but the 4f levels that are left out, above all Pr's and Tb's, can really lie inside a wide gap, and make the real one narrower still."], "caution": "Some of these results are doubtful; see the notes after them.", "values": {"infrared_active_lines": 51, "strongest_line_cm-1": 987, "its_intensity_km_per_mol": 2023, "total_intensity_km_per_mol": 12830, "highest_polar_longitudinal_frequency_cm-1": 1357, "lines": [{"frequency_cm-1": 16, "symmetry": "Bu (⊥ b)", "relative_intensity": 2, "raman_active": false, "kinetic_energy": "K 71%, O 18%"}, {"frequency_cm-1": 41, "symmetry": "Bg", "relative_intensity": null, "raman_active": true, "kinetic_energy": "K 98%"}, {"frequency_cm-1": 82, "symmetry": "Bg", "relative_intensity": null, "raman_active": true, "kinetic_energy": "O 63%, Dy 24%"}, {"frequency_cm-1": 89, "symmetry": "Au (∥ b)", "relative_intensity": 0, "raman_active": false, "kinetic_energy": "O 57%, P 31%", "motion": "shifts P₄O₁₂ groups"}, {"frequency_cm-1": 92, "symmetry": "Ag", "relative_intensity": null, "raman_active": true, "kinetic_energy": "O 53%, K 22%, P 18%"}, {"frequency_cm-1": 96, "symmetry": "Ag", "relative_intensity": null, "raman_active": true, "kinetic_energy": "O 67%"}, {"frequency_cm-1": 98, "symmetry": "Bu (⊥ b)", "relative_intensity": 0, "raman_active": false, "kinetic_energy": "O 49%, P 26%, K 23%", "motion": "shifts P₄O₁₂ groups"}, {"frequency_cm-1": 109, "symmetry": "Bg", "relative_intensity": null, "raman_active": true, "kinetic_energy": "K 67%, O 19%"}, {"frequency_cm-1": 115, "symmetry": "Ag", "relative_intensity": null, "raman_active": true, "kinetic_energy": "Dy 59%, O 33%"}, {"frequency_cm-1": 118, "symmetry": "Bu (⊥ b)", "relative_intensity": 0, "raman_active": false, "kinetic_energy": "K 76%"}, {"frequency_cm-1": 119, "symmetry": "Bg", "relative_intensity": null, "raman_active": true, "kinetic_energy": "Dy 79%, O 16%"}, {"frequency_cm-1": 135, "symmetry": "Au (∥ b)", "relative_intensity": 4, "raman_active": false, "kinetic_energy": "K 56%, O 33%"}, {"frequency_cm-1": 136, "symmetry": "Ag", "relative_intensity": null, "raman_active": true, "kinetic_energy": "O 66%, K 20%"}, {"frequency_cm-1": 139, "symmetry": "Bg", "relative_intensity": null, "raman_active": true, "kinetic_energy": "O 61%, Dy 23%"}, {"frequency_cm-1": 145, "symmetry": "Au (∥ b)", "relative_intensity": 1, "raman_active": false, "kinetic_energy": "O 39%, Dy 33%, P 15%"}, {"frequency_cm-1": 155, "symmetry": "Ag", "relative_intensity": null, "raman_active": true, "kinetic_energy": "O 42%, K 37%, P 17%"}, {"frequency_cm-1": 156, "symmetry": "Bg", "relative_intensity": null, "raman_active": true, "kinetic_energy": "O 47%, P 24%, Dy 20%", "motion": "turns P₄O₁₂ groups"}, {"frequency_cm-1": 158, "symmetry": "Bg", "relative_intensity": null, "raman_active": true, "kinetic_energy": "O 80%", "motion": "bends P₄O₁₂ groups"}, {"frequency_cm-1": 161, "symmetry": "Au (∥ b)", "relative_intensity": 3, "raman_active": false, "kinetic_energy": "O 55%, P 27%", "motion": "shifts P₄O₁₂ groups"}, {"frequency_cm-1": 162, "symmetry": "Bu (⊥ b)", "relative_intensity": 9, "raman_active": false, "kinetic_energy": "Dy 45%, O 43%"}, {"frequency_cm-1": 168, "symmetry": "Bu (⊥ b)", "relative_intensity": 11, "raman_active": false, "kinetic_energy": "O 46%, Dy 41%"}, {"frequency_cm-1": 168, "symmetry": "Ag", "relative_intensity": null, "raman_active": true, "kinetic_energy": "O 70%, P 25%", "motion": "turns P₄O₁₂ groups"}, {"frequency_cm-1": 172, "symmetry": "Bu (⊥ b)", "relative_intensity": 4, "raman_active": false, "kinetic_energy": "O 61%, Dy 26%"}, {"frequency_cm-1": 182, "symmetry": "Au (∥ b)", "relative_intensity": 1, "raman_active": false, "kinetic_energy": "O 65%, P 17%, Dy 15%"}, {"frequency_cm-1": 182, "symmetry": "Bu (⊥ b)", "relative_intensity": 2, "raman_active": false, "kinetic_energy": "O 75%", "motion": "bends P₄O₁₂ groups"}, {"frequency_cm-1": 187, "symmetry": "Bg", "relative_intensity": null, "raman_active": true, "kinetic_energy": "O 76%, P 19%", "motion": "turns P₄O₁₂ groups"}, {"frequency_cm-1": 190, "symmetry": "Ag", "relative_intensity": null, "raman_active": true, "kinetic_energy": "O 77%", "motion": "bends P₄O₁₂ groups"}, {"frequency_cm-1": 200, "symmetry": "Bg", "relative_intensity": null, "raman_active": true, "kinetic_energy": "O 47%, Dy 32%"}, {"frequency_cm-1": 205, "symmetry": "Au (∥ b)", "relative_intensity": 1, "raman_active": false, "kinetic_energy": "O 88%", "motion": "bends P₄O₁₂ groups"}, {"frequency_cm-1": 224, "symmetry": "Bg", "relative_intensity": null, "raman_active": true, "kinetic_energy": "O 89%", "motion": "bends P₄O₁₂ groups"}, {"frequency_cm-1": 226, "symmetry": "Bu (⊥ b)", "relative_intensity": 2, "raman_active": false, "kinetic_energy": "O 88%", "motion": "bends P₄O₁₂ groups"}, {"frequency_cm-1": 236, "symmetry": "Ag", "relative_intensity": null, "raman_active": true, "kinetic_energy": "O 84%, P 16%", "motion": "bends P₄O₁₂ groups"}, {"frequency_cm-1": 238, "symmetry": "Au (∥ b)", "relative_intensity": 0, "raman_active": false, "kinetic_energy": "O 90%", "motion": "bends P₄O₁₂ groups"}, {"frequency_cm-1": 243, "symmetry": "Ag", "relative_intensity": null, "raman_active": true, "kinetic_energy": "O 72%, P 24%", "motion": "bends P₄O₁₂ groups"}, {"frequency_cm-1": 253, "symmetry": "Bg", "relative_intensity": null, "raman_active": true, "kinetic_energy": "O 65%, P 34%", "motion": "bends P₄O₁₂ groups"}, {"frequency_cm-1": 259, "symmetry": "Bu (⊥ b)", "relative_intensity": 0, "raman_active": false, "kinetic_energy": "O 97%", "motion": "bends P₄O₁₂ groups"}, {"frequency_cm-1": 268, "symmetry": "Au (∥ b)", "relative_intensity": 0, "raman_active": false, "kinetic_energy": "O 98%", "motion": "bends P₄O₁₂ groups"}, {"frequency_cm-1": 313, "symmetry": "Bu (⊥ b)", "relative_intensity": 1, "raman_active": false, "kinetic_energy": "O 87%", "motion": "bends P₄O₁₂ groups"}, {"frequency_cm-1": 313, "symmetry": "Au (∥ b)", "relative_intensity": 0, "raman_active": false, "kinetic_energy": "O 96%", "motion": "bends P₄O₁₂ groups"}, {"frequency_cm-1": 314, "symmetry": "Bu (⊥ b)", "relative_intensity": 0, "raman_active": false, "kinetic_energy": "O 95%", "motion": "bends P₄O₁₂ groups"}, {"frequency_cm-1": 319, "symmetry": "Au (∥ b)", "relative_intensity": 0, "raman_active": false, "kinetic_energy": "O 85%", "motion": "bends P₄O₁₂ groups"}, {"frequency_cm-1": 322, "symmetry": "Bg", "relative_intensity": null, "raman_active": true, "kinetic_energy": "O 84%, P 16%", "motion": "bends P₄O₁₂ groups"}, {"frequency_cm-1": 328, "symmetry": "Ag", "relative_intensity": null, "raman_active": true, "kinetic_energy": "O 85%", "motion": "bends P₄O₁₂ groups"}, {"frequency_cm-1": 341, "symmetry": "Bu (⊥ b)", "relative_intensity": 5, "raman_active": false, "kinetic_energy": "O 93%", "motion": "bends P₄O₁₂ groups"}, {"frequency_cm-1": 345, "symmetry": "Bg", "relative_intensity": null, "raman_active": true, "kinetic_energy": "O 86%", "motion": "bends P₄O₁₂ groups"}, {"frequency_cm-1": 349, "symmetry": "Ag", "relative_intensity": null, "raman_active": true, "kinetic_energy": "O 88%", "motion": "bends P₄O₁₂ groups"}, {"frequency_cm-1": 353, "symmetry": "Au (∥ b)", "relative_intensity": 0, "raman_active": false, "kinetic_energy": "O 93%", "motion": "bends P₄O₁₂ groups"}, {"frequency_cm-1": 360, "symmetry": "Bg", "relative_intensity": null, "raman_active": true, "kinetic_energy": "O 87%", "motion": "bends P₄O₁₂ groups"}, {"frequency_cm-1": 369, "symmetry": "Ag", "relative_intensity": null, "raman_active": true, "kinetic_energy": "O 80%, P 20%", "motion": "bends P₄O₁₂ groups"}, {"frequency_cm-1": 389, "symmetry": "Bu (⊥ b)", "relative_intensity": 1, "raman_active": false, "kinetic_energy": "O 92%", "motion": "bends P₄O₁₂ groups"}, {"frequency_cm-1": 393, "symmetry": "Au (∥ b)", "relative_intensity": 3, "raman_active": false, "kinetic_energy": "O 90%", "motion": "bends P₄O₁₂ groups"}, {"frequency_cm-1": 401, "symmetry": "Ag", "relative_intensity": null, "raman_active": true, "kinetic_energy": "O 77%, P 23%", "motion": "bends P₄O₁₂ groups"}, {"frequency_cm-1": 402, "symmetry": "Bg", "relative_intensity": null, "raman_active": true, "kinetic_energy": "O 74%, P 25%", "motion": "bends P₄O₁₂ groups"}, {"frequency_cm-1": 460, "symmetry": "Bg", "relative_intensity": null, "raman_active": true, "kinetic_energy": "O 80%, P 20%", "motion": "bends P₄O₁₂ groups"}, {"frequency_cm-1": 462, "symmetry": "Ag", "relative_intensity": null, "raman_active": true, "kinetic_energy": "O 80%, P 20%", "motion": "bends P₄O₁₂ groups"}, {"frequency_cm-1": 465, "symmetry": "Bg", "relative_intensity": null, "raman_active": true, "kinetic_energy": "O 69%, P 31%", "motion": "bends P₄O₁₂ groups"}, {"frequency_cm-1": 466, "symmetry": "Ag", "relative_intensity": null, "raman_active": true, "kinetic_energy": "O 68%, P 31%", "motion": "bends P₄O₁₂ groups"}, {"frequency_cm-1": 473, "symmetry": "Bu (⊥ b)", "relative_intensity": 18, "raman_active": false, "kinetic_energy": "O 61%, P 39%", "motion": "bends P₄O₁₂ groups"}, {"frequency_cm-1": 475, "symmetry": "Bu (⊥ b)", "relative_intensity": 11, "raman_active": false, "kinetic_energy": "O 81%, P 19%", "motion": "bends P₄O₁₂ groups"}, {"frequency_cm-1": 476, "symmetry": "Au (∥ b)", "relative_intensity": 0, "raman_active": false, "kinetic_energy": "O 65%, P 33%", "motion": "bends P₄O₁₂ groups"}, {"frequency_cm-1": 476, "symmetry": "Au (∥ b)", "relative_intensity": 11, "raman_active": false, "kinetic_energy": "O 72%, P 28%", "motion": "bends P₄O₁₂ groups"}, {"frequency_cm-1": 493, "symmetry": "Bg", "relative_intensity": null, "raman_active": true, "kinetic_energy": "O 74%, P 25%", "motion": "bends P₄O₁₂ groups"}, {"frequency_cm-1": 495, "symmetry": "Ag", "relative_intensity": null, "raman_active": true, "kinetic_energy": "O 74%, P 25%", "motion": "bends P₄O₁₂ groups"}, {"frequency_cm-1": 497, "symmetry": "Bu (⊥ b)", "relative_intensity": 0, "raman_active": false, "kinetic_energy": "O 72%, P 27%", "motion": "bends P₄O₁₂ groups"}, {"frequency_cm-1": 500, "symmetry": "Au (∥ b)", "relative_intensity": 31, "raman_active": false, "kinetic_energy": "O 70%, P 29%", "motion": "bends P₄O₁₂ groups"}, {"frequency_cm-1": 533, "symmetry": "Bu (⊥ b)", "relative_intensity": 5, "raman_active": false, "kinetic_energy": "O 69%, P 31%", "motion": "bends P₄O₁₂ groups"}, {"frequency_cm-1": 537, "symmetry": "Au (∥ b)", "relative_intensity": 3, "raman_active": false, "kinetic_energy": "O 73%, P 27%", "motion": "bends P₄O₁₂ groups"}, {"frequency_cm-1": 545, "symmetry": "Bg", "relative_intensity": null, "raman_active": true, "kinetic_energy": "O 80%, P 20%", "motion": "bends P₄O₁₂ groups"}, {"frequency_cm-1": 546, "symmetry": "Ag", "relative_intensity": null, "raman_active": true, "kinetic_energy": "O 81%, P 19%", "motion": "bends P₄O₁₂ groups"}, {"frequency_cm-1": 576, "symmetry": "Au (∥ b)", "relative_intensity": 0, "raman_active": false, "kinetic_energy": "O 70%, P 30%", "motion": "bends P₄O₁₂ groups"}, {"frequency_cm-1": 577, "symmetry": "Bu (⊥ b)", "relative_intensity": 11, "raman_active": false, "kinetic_energy": "O 71%, P 28%", "motion": "bends P₄O₁₂ groups"}, {"frequency_cm-1": 578, "symmetry": "Bg", "relative_intensity": null, "raman_active": true, "kinetic_energy": "O 80%, P 20%", "motion": "bends P₄O₁₂ groups"}, {"frequency_cm-1": 581, "symmetry": "Ag", "relative_intensity": null, "raman_active": true, "kinetic_energy": "O 79%, P 21%", "motion": "bends P₄O₁₂ groups"}, {"frequency_cm-1": 676, "symmetry": "Bg", "relative_intensity": null, "raman_active": true, "kinetic_energy": "O 57%, P 43%", "motion": "stretches P–O symmetrically"}, {"frequency_cm-1": 680, "symmetry": "Ag", "relative_intensity": null, "raman_active": true, "kinetic_energy": "O 59%, P 41%", "motion": "stretches P–O symmetrically"}, {"frequency_cm-1": 690, "symmetry": "Bu (⊥ b)", "relative_intensity": 7, "raman_active": false, "kinetic_energy": "P 63%, O 37%", "motion": "stretches P–O"}, {"frequency_cm-1": 699, "symmetry": "Au (∥ b)", "relative_intensity": 14, "raman_active": false, "kinetic_energy": "P 60%, O 40%", "motion": "stretches P–O"}, {"frequency_cm-1": 726, "symmetry": "Bu (⊥ b)", "relative_intensity": 12, "raman_active": false, "kinetic_energy": "P 51%, O 49%", "motion": "stretches P–O"}, {"frequency_cm-1": 748, "symmetry": "Au (∥ b)", "relative_intensity": 1, "raman_active": false, "kinetic_energy": "O 54%, P 46%", "motion": "stretches P–O"}, {"frequency_cm-1": 795, "symmetry": "Bg", "relative_intensity": null, "raman_active": true, "kinetic_energy": "P 71%, O 29%", "motion": "stretches P–O"}, {"frequency_cm-1": 813, "symmetry": "Ag", "relative_intensity": null, "raman_active": true, "kinetic_energy": "P 70%, O 30%", "motion": "stretches P–O"}, {"frequency_cm-1": 912, "symmetry": "Bg", "relative_intensity": null, "raman_active": true, "kinetic_energy": "O 88%", "motion": "stretches P–O antisymmetrically"}, {"frequency_cm-1": 912, "symmetry": "Ag", "relative_intensity": null, "raman_active": true, "kinetic_energy": "O 88%", "motion": "stretches P–O antisymmetrically"}, {"frequency_cm-1": 987, "symmetry": "Au (∥ b)", "relative_intensity": 100, "raman_active": false, "kinetic_energy": "O 79%, P 21%", "motion": "stretches P–O"}, {"frequency_cm-1": 996, "symmetry": "Bu (⊥ b)", "relative_intensity": 18, "raman_active": false, "kinetic_energy": "O 81%, P 19%", "motion": "stretches P–O"}, {"frequency_cm-1": 1009, "symmetry": "Au (∥ b)", "relative_intensity": 21, "raman_active": false, "kinetic_energy": "O 79%, P 21%", "motion": "stretches P–O"}, {"frequency_cm-1": 1014, "symmetry": "Bu (⊥ b)", "relative_intensity": 100, "raman_active": false, "kinetic_energy": "O 80%, P 20%", "motion": "stretches P–O"}, {"frequency_cm-1": 1054, "symmetry": "Bg", "relative_intensity": null, "raman_active": true, "kinetic_energy": "O 82%, P 18%", "motion": "stretches P–O"}, {"frequency_cm-1": 1060, "symmetry": "Ag", "relative_intensity": null, "raman_active": true, "kinetic_energy": "O 88%", "motion": "stretches P–O"}, {"frequency_cm-1": 1077, "symmetry": "Bg", "relative_intensity": null, "raman_active": true, "kinetic_energy": "O 86%", "motion": "stretches P–O symmetrically"}, {"frequency_cm-1": 1083, "symmetry": "Ag", "relative_intensity": null, "raman_active": true, "kinetic_energy": "O 79%, P 21%", "motion": "stretches P–O symmetrically"}, {"frequency_cm-1": 1114, "symmetry": "Au (∥ b)", "relative_intensity": 3, "raman_active": false, "kinetic_energy": "O 79%, P 21%", "motion": "stretches P–O"}, {"frequency_cm-1": 1116, "symmetry": "Bu (⊥ b)", "relative_intensity": 1, "raman_active": false, "kinetic_energy": "O 79%, P 21%", "motion": "stretches P–O"}, {"frequency_cm-1": 1122, "symmetry": "Bu (⊥ b)", "relative_intensity": 22, "raman_active": false, "kinetic_energy": "O 79%, P 21%", "motion": "stretches P–O"}, {"frequency_cm-1": 1126, "symmetry": "Au (∥ b)", "relative_intensity": 8, "raman_active": false, "kinetic_energy": "O 79%, P 21%", "motion": "stretches P–O"}, {"frequency_cm-1": 1157, "symmetry": "Bg", "relative_intensity": null, "raman_active": true, "kinetic_energy": "O 70%, P 30%", "motion": "stretches P–O symmetrically"}, {"frequency_cm-1": 1184, "symmetry": "Ag", "relative_intensity": null, "raman_active": true, "kinetic_energy": "O 70%, P 30%", "motion": "stretches P–O symmetrically"}, {"frequency_cm-1": 1225, "symmetry": "Ag", "relative_intensity": null, "raman_active": true, "kinetic_energy": "O 55%, P 45%", "motion": "stretches P–O antisymmetrically"}, {"frequency_cm-1": 1233, "symmetry": "Bu (⊥ b)", "relative_intensity": 74, "raman_active": false, "kinetic_energy": "O 55%, P 45%", "motion": "stretches P–O antisymmetrically"}, {"frequency_cm-1": 1240, "symmetry": "Bg", "relative_intensity": null, "raman_active": true, "kinetic_energy": "O 56%, P 44%", "motion": "stretches P–O antisymmetrically"}, {"frequency_cm-1": 1249, "symmetry": "Ag", "relative_intensity": null, "raman_active": true, "kinetic_energy": "O 55%, P 45%", "motion": "stretches P–O antisymmetrically"}, {"frequency_cm-1": 1252, "symmetry": "Au (∥ b)", "relative_intensity": 15, "raman_active": false, "kinetic_energy": "O 56%, P 44%", "motion": "stretches P–O antisymmetrically"}, {"frequency_cm-1": 1266, "symmetry": "Bu (⊥ b)", "relative_intensity": 89, "raman_active": false, "kinetic_energy": "O 55%, P 45%", "motion": "stretches P–O antisymmetrically"}, {"frequency_cm-1": 1273, "symmetry": "Bg", "relative_intensity": null, "raman_active": true, "kinetic_energy": "O 55%, P 45%", "motion": "stretches P–O antisymmetrically"}, {"frequency_cm-1": 1357, "symmetry": "Au (∥ b)", "relative_intensity": 0, "raman_active": false, "kinetic_energy": "O 55%, P 45%", "motion": "stretches P–O antisymmetrically"}]}, "structure": {"cell": {"a": 7.808, "b": 12.318, "c": 10.427, "beta": 111.04}, "sites": [["K", "4e", 0, 0.1838, 0.25], ["Dy", "4e", 0, 0.8808, 0.25], ["P", "8f", 0.0427, 0.3283, 0.9976], ["P", "8f", 0.2193, 0.4767, 0.4396], ["O", "8f", 0.0567, 0.2418, 0.601], ["O", "8f", 0.068, 0.4288, 0.9105], ["O", "8f", 0.0982, 0.3707, 0.4324], ["O", "8f", 0.1455, 0.0107, 0.4177], ["O", "8f", 0.2132, 0.3, 0.1146], ["O", "8f", 0.2195, 0.0284, 0.6789]], "relaxed_in": "r²SCAN", "starting_structure": "a measured one from the Crystallography Open Database"}, "ground_state": {"method": "r²SCAN", "program": "our DFT code", "energy_above_hull_meV_per_atom": 0, "magnetic_order_without_4f_moments": "none"}, "notes_on_the_results": {"notes": ["The second strongest line, at 1014 cm⁻¹, is 100% as strong as the strongest, so a small error could make them change places.", "The Born charges, as means over directions and each element's atoms, are 1.25 for K, 4.11 for Dy, 3.60 for P and −1.65 for O. A line's dipole needn't follow from the mean Born charges, since their principal values run from −3.35 to −0.89 for O.", "The polar mode at 16 cm⁻¹ is so soft that a small error in the forces would move it far.", "The lowest vibration at Γ, at 16 cm⁻¹, is too near zero to tell whether the crystal would distort."]}, "run_times": {"this_property": ["Our DFT code, r²SCAN DFPT Γ-point phonons, permittivity and Born charges with their ground state (36 atoms, 24 k-points): 41 min on 16 vCPUs (Intel Xeon)."]}}